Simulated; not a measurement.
{"material": "amorphous SiO₂/largely crystalline HfO₂ with an oxide layer of 75% Ge and 25% Pa", "family": "dipole layers between amorphous silica and largely crystalline hafnia", "design": {"dopant": "Pa", "codopant": "Ge", "share": 75}, "added_cations_1e14_per_cm2": {"Ge": 5.44, "Pa": 1.81}, "method": "Learned potentials made this structure. NEP89 quenched the two films, and PET-MAD relaxed them, and then, with every mass set to 25 u, melted the middle of the stack at 5000 K, held it at 3200 K for 4.5 ps, cooled it to 1400 K in 9 ps and then to 100 K, and relaxed it. r²SCAN at 500 eV (PAW, Γ point, dipole correction) then relaxed it for up to 12 steps, towards 0.12 eV/Å. Atoms tagged 0 stayed where the potentials put them, and those tagged 2 moved as one body. The undoped stacks' and crystalline oxides' values were calculated beforehand in the DFT code, with the same PAW files. A threshold shift is the vacuum step of a blank, which is the same stack with a layer of HfO₂, less this stack's.", "check_against_measurements": "This method missed its check: for six elements, differences between mean shifts were 0.32 V off, where 0.25 was allowed and predicting no change gives 0.44. That supports a large change's direction, and not its size. The other quantities are unchecked. No measured shift was compared for Ge. No measured shift was compared for Pa.", "limits": "There is no silicon channel, gate metal or fixed charge, and the layer was put at the interface by hand. The potentials have no explicit long-range electrostatics. PET-MAD's energies favour large dipoles more than r²SCAN's do, so it probably exaggerates differences between layers. The slab's free faces can set its gap. The melt's height is fixed by an assumed volume for each oxide, which the added thickness mostly repeats.", "note": "This is one small glass. Its step scatters from glass to glass by 0.6 to 1.2 V, depending on the layer, so only the mean of many is a prediction. A state's shares are as the DFT code divides it among the atoms, and another division would give other shares.", "zero_of_the_shifts": "The blank only adds HfO₂ to HfO₂, which should shift nothing, yet its vacuum step lies 0.26 ± 0.05 V from that of the stack with no layer, for an unknown cause. So the zero of these shifts is unsure by about that much, and those from the blank were mostly more negative than the measured ones. This layer's mean shift is negative from the blank and positive from the stack with no layer, so the calculation doesn't show which way it moves a threshold.", "threshold_shift_of_all_cells_V": {"mean": -0.126, "standard_error": 0.066, "cells": 125, "mean_from_the_stack_with_no_layer": 0.135}, "r2SCAN": {"vacuum_step_hafnia_less_silica_eV": -1.663, "slab_gap_eV": 2.99, "highest_filled_state_shares": {"O": 0.95, "Si": 0.01, "Hf": 0.03, "Ge": 0.0, "Pa": 0.01}, "lowest_empty_state_shares": {"O": 0.11, "Si": 0.0, "Hf": 0.01, "Ge": 0.0, "Pa": 0.88}, "threshold_shift_V": 0.249, "largest_force_left_eV_per_angstrom": 0.105, "dopants": {"Ge": {"effective_coordination_number": 3.98, "oxygen_bond_angstrom": 1.753, "share_of_its_oxygens_on_Si": 0.57, "share_of_its_oxygens_on_Hf": 0.14}, "Pa": {"effective_coordination_number": 6.67, "oxygen_bond_angstrom": 2.25, "share_of_its_oxygens_on_Si": 0.08, "share_of_its_oxygens_on_Hf": 0.77}}, "Si_O_Si_bridges": 40, "oxygens_on_one_Si": 16, "O_O_bonds": 0}, "structure_from_the_learned_potentials": {"cell_angstrom": [10.5, 10.5, 29.0], "elements": "O O O O O Si Si O Si Si Si O Si Si O O O Si O Si Si O O Si Si Si O O O O O Si O O O O O O O O Si O O O Si O O O O O O O O Si O O O Si Si O Si Si Si O Si O Si O O O O O Hf O O O Hf O Hf O O O O O O O Hf O O O Hf Hf O O O O Hf O O O O O O Hf Hf O Hf O Hf O O Hf O O Hf Hf O O Hf O Hf O Hf O Hf O Hf O O Hf O Hf O O Hf O O O O O O O Hf Hf O O Ge O O Ge Ge Ge O Ge O O O O O Pa O Pa O O O Ge O O O", "tags": "1010110000001111001011010011000100110011101000010101110010110100101101102112222212121122122122212121111111122221112221122112111222121212212112111111111111111111111111111", "positions_angstrom": [[9.619, 7.667, 10.843], [6.463, 9.793, 5.21], [5.545, 5.879, 12.203], [7.145, 3.904, 5.591], [4.645, 5.692, 16.514], [9.334, 0.767, 8.952], [5.062, 9.721, 6.048], [4.737, 3.018, 6.134], [2.286, 0.317, 6.128], [1.471, 7.931, 7.397], [6.609, 5.971, 8.483], [3.157, 4.156, 7.864], [1.988, 5.726, 11.864], [9.631, 6.889, 12.271], [1.139, 8.097, 9.004], [2.388, 4.557, 12.931], [5.326, 6.929, 8.109], [5.747, 4.28, 6.326], [2.734, 7.111, 12.14], [3.699, 2.698, 7.324], [0.231, 8.703, 10.215], [4.8, 3.85, 10.534], [3.79, 0.089, 5.492], [7.973, 0.268, 15.925], [8.681, 3.822, 6.159], [6.807, 9.943, 8.477], [9.893, 9.981, 9.722], [3.72, 9.266, 11.1], [4.597, 8.189, 5.938], [6.177, 4.528, 7.877], [0.676, 4.201, 8.503], [4.183, 2.405, 10.08], [8.748, 3.639, 7.779], [8.982, 10.395, 5.271], [1.753, 6.059, 15.426], [6.74, 5.732, 10.046], [1.889, 9.407, 6.839], [8.011, 6.479, 7.762], [9.813, 2.121, 9.68], [7.713, 0.743, 8.885], [2.154, 4.134, 9.192], [4.516, 2.015, 8.543], [6.886, 0.357, 14.748], [9.978, 0.842, 7.487], [9.97, 1.032, 5.871], [5.452, 10.163, 7.587], [8.366, 7.775, 5.448], [2.566, 2.759, 10.012], [2.732, 6.909, 7.144], [1.172, 9.118, 11.461], [0.962, 0.732, 5.264], [3.971, 0.958, 14.587], [4.718, 1.182, 10.983], [2.594, 8.728, 12.144], [9.45, 2.54, 5.512], [2.49, 1.681, 7.001], [9.326, 2.898, 12.918], [7.912, 9.303, 5.789], [5.108, 10.091, 11.17], [6.154, 9.565, 9.981], [9.066, 6.73, 6.503], [5.988, 4.765, 11.127], [4.341, 6.862, 6.799], [4.889, 5.607, 5.894], [4.774, 4.202, 15.74], [9.337, 5.275, 5.821], [9.757, 3.617, 9.055], [7.175, 0.248, 17.372], [0.046, 7.358, 6.833], [2.223, 5.312, 10.311], [7.019, 3.644, 11.687], [7.828, 9.237, 7.423], [9.643, 9.444, 22.25], [9.621, 7.962, 18.197], [9.428, 6.475, 16.049], [0.255, 0.695, 21.971], [6.974, 7.694, 23.341], [5.823, 2.444, 23.78], [4.383, 2.442, 22.261], [3.015, 9.436, 23.723], [9.329, 9.43, 20.229], [0.57, 5.945, 23.786], [1.612, 5.945, 19.774], [5.823, 5.948, 23.78], [8.459, 5.775, 12.56], [9.482, 2.44, 20.043], [6.975, 4.195, 23.346], [3.013, 5.939, 23.734], [4.128, 9.386, 20.102], [0.256, 4.193, 21.974], [9.64, 2.445, 22.253], [2.76, 7.671, 19.612], [2.978, 0.693, 21.775], [5.503, 4.192, 21.964], [3.014, 2.435, 23.739], [4.138, 7.828, 18.039], [9.641, 5.945, 22.249], [4.14, 2.396, 20.164], [0.571, 2.442, 23.79], [9.352, 4.013, 17.984], [0.729, 1.142, 13.943], [3.264, 3.718, 15.329], [7.028, 7.318, 14.608], [2.132, 0.387, 15.06], [0.207, 2.388, 18.187], [6.85, 9.564, 19.682], [0.449, 9.477, 17.691], [5.504, 7.691, 21.955], [4.386, 5.941, 22.26], [2.98, 7.68, 21.775], [8.262, 2.448, 23.718], [8.1, 7.753, 19.623], [6.63, 4.341, 18.198], [1.66, 2.23, 19.572], [1.723, 7.69, 23.36], [1.721, 4.19, 23.366], [8.231, 4.194, 21.761], [4.873, 9.252, 15.877], [5.481, 5.987, 18.524], [8.23, 0.699, 21.761], [6.972, 0.695, 23.344], [9.401, 5.914, 19.918], [3.053, 0.649, 19.684], [8.262, 9.445, 23.711], [5.383, 2.627, 18.39], [4.123, 4.227, 18.478], [8.236, 0.602, 19.622], [2.978, 4.182, 21.782], [0.572, 9.442, 23.787], [4.388, 9.441, 22.252], [1.696, 9.621, 19.236], [1.723, 0.69, 23.362], [1.632, 7.487, 17.78], [0.259, 7.695, 21.966], [8.064, 4.198, 19.608], [5.823, 9.444, 23.774], [8.263, 5.948, 23.713], [1.328, 1.063, 16.905], [8.233, 7.692, 21.758], [4.156, 6.152, 20.105], [1.593, 9.173, 16.006], [5.501, 0.694, 21.959], [2.598, 4.152, 19.669], [5.585, 9.416, 18.119], [1.375, 4.143, 17.934], [6.934, 6.014, 19.985], [8.657, 4.14, 11.919], [4.386, 7.06, 14.235], [6.7, 7.644, 18.028], [10.031, 2.305, 14.39], [1.898, 4.5, 14.624], [5.265, 10.319, 14.408], [8.853, 9.34, 15.81], [5.881, 6.201, 13.879], [8.991, 1.571, 15.644], [9.559, 7.911, 13.527], [0.409, 3.665, 15.118], [9.369, 4.494, 10.359], [5.356, 2.884, 16.438], [3.257, 7.571, 15.836], [4.459, 0.697, 18.207], [0.075, 5.924, 17.849], [0.437, 5.947, 12.259], [6.981, 2.255, 19.573], [9.694, 0.557, 18.188], [8.699, 7.696, 15.051], [2.655, 9.273, 13.675], [5.813, 4.586, 14.535], [5.619, 9.864, 12.717]]}, "structure_after_r2SCAN": {"cell_angstrom": [10.5, 10.5, 29.0], "elements": "O O O O O Si Si O Si Si Si O Si Si O O O Si O Si Si O O Si Si Si O O O O O Si O O O O O O O O Si O O O Si O O O O O O O O Si O O O Si Si O Si Si Si O Si O Si O O O O O Hf O O O Hf O Hf O O O O O O O Hf O O O Hf Hf O O O O Hf O O O O O O Hf Hf O Hf O Hf O O Hf O O Hf Hf O O Hf O Hf O Hf O Hf O Hf O O Hf O Hf O O Hf O O O O O O O Hf Hf O O Ge O O Ge Ge Ge O Ge O O O O O Pa O Pa O O O Ge O O O", "tags": "1010110000001111001011010011000100110011101000010101110010110100101101102112222212121122122122212121111111122221112221122112111222121212212112111111111111111111111111111", "positions_angstrom": [[9.759, 7.688, 10.781], [6.463, 9.793, 5.21], [5.614, 5.928, 12.105], [7.145, 3.904, 5.591], [5.133, 5.811, 16.202], [9.32, 0.798, 8.948], [5.062, 9.721, 6.048], [4.737, 3.018, 6.134], [2.286, 0.317, 6.128], [1.471, 7.931, 7.397], [6.609, 5.971, 8.483], [3.157, 4.156, 7.864], [2.09, 5.758, 11.746], [9.806, 6.909, 12.19], [1.195, 8.144, 8.99], [2.618, 4.602, 12.754], [5.326, 6.929, 8.109], [5.747, 4.28, 6.326], [2.76, 7.166, 12.073], [3.699, 2.698, 7.324], [0.308, 8.786, 10.183], [4.876, 3.832, 10.535], [3.79, 0.089, 5.492], [8.43, 0.408, 15.675], [8.681, 3.822, 6.159], [6.807, 9.943, 8.477], [9.901, 10.023, 9.72], [3.869, 9.247, 11.001], [4.597, 8.189, 5.938], [6.177, 4.528, 7.877], [0.676, 4.201, 8.503], [4.216, 2.412, 10.082], [8.748, 3.639, 7.779], [8.982, 10.395, 5.271], [2.181, 6.12, 15.309], [6.825, 5.702, 10.019], [1.889, 9.407, 6.839], [8.011, 6.479, 7.762], [9.794, 2.151, 9.686], [7.7, 0.768, 8.859], [2.163, 4.139, 9.171], [4.516, 2.015, 8.543], [7.331, 0.506, 14.502], [9.978, 0.842, 7.487], [9.97, 1.032, 5.871], [5.452, 10.163, 7.587], [8.366, 7.775, 5.448], [2.598, 2.796, 10.037], [2.732, 6.909, 7.144], [1.296, 9.241, 11.378], [0.962, 0.732, 5.264], [4.394, 1.082, 14.329], [4.786, 1.176, 10.954], [2.713, 8.783, 12.028], [9.45, 2.54, 5.512], [2.49, 1.681, 7.001], [9.592, 3.07, 12.832], [7.912, 9.303, 5.789], [5.23, 10.098, 11.113], [6.253, 9.516, 9.957], [9.066, 6.73, 6.503], [6.066, 4.753, 11.101], [4.341, 6.862, 6.799], [4.889, 5.607, 5.894], [5.319, 4.322, 15.432], [9.337, 5.275, 5.821], [9.754, 3.639, 9.045], [7.676, 0.464, 17.14], [0.046, 7.358, 6.833], [2.311, 5.385, 10.192], [7.125, 3.675, 11.7], [7.828, 9.237, 7.423], [10.33, 9.554, 21.851], [10.212, 8.021, 17.837], [9.778, 6.53, 15.827], [0.942, 0.804, 21.572], [7.661, 7.803, 22.942], [6.51, 2.553, 23.382], [5.07, 2.552, 21.862], [3.702, 9.545, 23.324], [10.031, 9.554, 19.79], [1.257, 6.054, 23.387], [2.251, 6.036, 19.432], [6.51, 6.057, 23.382], [8.549, 5.891, 12.514], [10.126, 2.56, 19.669], [7.662, 4.304, 22.947], [3.7, 6.048, 23.335], [4.82, 9.505, 19.688], [0.943, 4.302, 21.575], [10.327, 2.554, 21.854], [3.373, 7.748, 19.28], [3.664, 0.802, 21.376], [6.19, 4.302, 21.566], [3.701, 2.544, 23.34], [4.714, 7.901, 17.707], [10.328, 6.054, 21.85], [4.8, 2.496, 19.782], [1.258, 2.551, 23.391], [9.966, 4.13, 17.615], [1.178, 1.328, 13.666], [3.818, 3.839, 14.995], [7.371, 7.578, 14.395], [2.562, 0.521, 14.79], [0.832, 2.533, 17.837], [7.505, 9.644, 19.36], [0.964, 9.589, 17.548], [6.191, 7.8, 21.556], [5.073, 6.05, 21.861], [3.667, 7.79, 21.376], [8.949, 2.557, 23.319], [8.7, 7.861, 19.244], [7.251, 4.437, 17.806], [2.296, 2.35, 19.232], [2.41, 7.799, 22.961], [2.408, 4.299, 22.967], [8.918, 4.304, 21.362], [5.325, 9.401, 15.68], [6.103, 6.076, 18.135], [8.917, 0.808, 21.362], [7.658, 0.804, 22.945], [10.053, 6.007, 19.503], [3.654, 0.79, 19.305], [8.949, 9.554, 23.312], [6.028, 2.698, 17.998], [4.759, 4.289, 18.095], [8.829, 0.724, 19.25], [3.665, 4.291, 21.383], [1.259, 9.551, 23.389], [5.074, 9.55, 21.853], [2.338, 9.704, 18.986], [2.41, 0.8, 22.963], [2.226, 7.576, 17.491], [0.946, 7.804, 21.567], [8.686, 4.292, 19.224], [6.51, 9.554, 23.375], [8.95, 6.057, 23.314], [1.941, 1.261, 16.631], [8.92, 7.801, 21.36], [4.801, 6.224, 19.725], [2.085, 9.345, 15.866], [6.188, 0.804, 21.56], [3.251, 4.257, 19.301], [6.11, 9.518, 17.872], [1.996, 4.263, 17.6], [7.572, 6.114, 19.595], [8.747, 4.234, 11.89], [4.777, 7.257, 14.04], [7.275, 7.774, 17.673], [10.463, 2.438, 14.179], [2.346, 4.574, 14.48], [5.706, 10.452, 14.246], [9.25, 9.462, 15.604], [6.29, 6.4, 13.652], [9.46, 1.676, 15.416], [9.931, 7.964, 13.401], [0.884, 3.718, 15.008], [9.378, 4.571, 10.303], [5.935, 2.983, 16.055], [3.693, 7.716, 15.653], [5.027, 0.82, 17.83], [0.673, 6.0, 17.484], [0.528, 5.853, 12.152], [7.613, 2.393, 19.242], [10.272, 0.71, 17.821], [9.05, 7.811, 14.912], [2.91, 9.351, 13.529], [6.415, 4.79, 14.314], [5.873, 9.859, 12.591]]}, "run_times": ["melt and quench of 2 cells with the learned potential PET-MAD, 64 runs (169 atoms): 3,075 to 6,263 s each on 4 vCPUs (AMD EPYC, Intel Xeon).", "r²SCAN relaxation, 128 runs (169 atoms): 196 to 2,552 s each on 16 vCPUs (AMD EPYC, Intel Xeon).", "HSE06 single point, 4 runs (169 atoms): 433 to 587 s each on 16 vCPUs (AMD EPYC)."]}